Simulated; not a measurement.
{"formula": "Ag2ZnFeF7", "space_group": "Imma", "property": "refractive index and optical absorption", "method": {"name": "r²SCAN+U by independent particles, moved to HSE06's gap, without excitons, local fields, phonons or spin–orbit coupling", "program": "dft", "known_error": "We have no test on magnets, and in our tests on 54 other crystals with direct gaps over 1.2 eV, it missed the refractive index measured below the gap by 3% on average."}, "notes": ["In a magnet one shift for all transitions is crude, and those within an ion's own shell, which colour many such crystals, are missing.", "The onsets share the error of HSE06's gap. In our tests on 44 magnetic insulators of 3d metals, HSE06 missed the measured gap, mostly an edge of absorption, by 0.7 eV on average, and was usually too wide.", "Coordinates of k are in the reciprocal axes of the conventional cell.", "The remaining notes are on the crystal's structure and ground state.", "In our tests on five chlorides and bromides, the gap in r²SCAN with a U was up to 1.5 eV too narrow. We have tested no fluoride, whose gap may be several eV too narrow.", "r²SCAN+U can choose the wrong magnetic order, or give one to a crystal that really has none."], "values": {"refractive_index_at_long_wavelengths": 1.64, "electronic_permittivity": 2.69, "refractive_index_at_589_nm": 1.68, "refractive_index_at_589_nm_by_polarisation": {"along a": 1.66, "along b": 1.69, "along c": 1.69}, "birefringence_at_long_wavelengths": 0.021, "birefringence_at_589_nm": 0.032, "abbe_number": 16, "onset_of_direct_absorption_at_1_per_μm_eV": 2.94, "onset_above_band_gap_eV": 0.01, "onset_of_direct_absorption_at_10_per_μm_eV": 2.97, "direct_absorption_at_589_nm_per_μm": 0, "efficiency_of_an_ideal_solar_cell_0.5_μm_thick_by_direct_absorption_percent": 4.2}, "structure": {"cell": {"a": 7.467, "b": 10.398, "c": 7.572}, "sites": [["Ag", "4a", 0, 0, 0], ["Ag", "4c", 0.25, 0.25, 0.25], ["Zn", "4b", 0, 0, 0.5], ["Fe", "4d", 0.25, 0.25, 0.75], ["F", "4e", 0, 0.25, 0.8297], ["F", "8h", 0, 0.0965, 0.2723], ["F", "16j", 0.2012, 0.1205, 0.5759]], "relaxed_in": "r²SCAN+U (U = 2.5 eV on Fe)", "starting_structure": "a guess, made by putting other elements into another crystal's structure, and relaxing or resizing it with learned potentials"}, "ground_state": {"method": "r²SCAN+U", "program": "dft", "energy_above_hull_meV_per_atom": 9, "magnetic_order": "antiferromagnetic"}, "notes_on_the_results": {"notes": ["Every transition is moved up by 1.40 eV, which makes the least direct gap 2.94 eV, as in HSE06. That is also its band gap, to within 0.02 eV.", "The transition across r²SCAN+U's least direct gap, at a point near k = (0.61, 0, 0), is weak: its Kane energy 2|p|²/m is 0.03 eV, as a mean over polarisations (0.01 along a, 0.03 along b and 0.04 along c). That is summed over the 2 transitions within about 0.03 eV of the lowest. No transition at that point up to 3.0 eV higher has a mean Kane energy of 1 eV. But absorption is strong just above that gap, so the transition across the least direct gap doesn't describe the edge.", "Up to 10 eV, the mean ε₂, smoothed by 0.1 eV, has 5 peaks, of which the lowest in energy and the most prominent are 0.49 at 3.8 eV, 1.7 at 6.8 eV, 1.9 at 8.1 eV and 1.8 at 9.8 eV.", "Sunlight (AM1.5G) offers 2.2 mA/cm² above the band gap of 2.93 eV, of which a film 500 nm thick on a mirror, with no reflection at its front, absorbs 1.7. With only the radiative loss of a perfect absorber with that gap, a film's efficiency would be 4.2%."]}, "run_times": {"this_property": ["HSE06 single point with band energies (22 atoms, 3×3×3 k-mesh, bands at 6 k-points, spin-polarised): 57 s on 16 vCPUs (AMD EPYC).", "r²SCAN+U single point with independent-particle optics (22 atoms, 5×5×5 k-mesh, 190 bands, k·p interpolation between the k-points, spin-polarised): 66 s on 16 vCPUs (AMD EPYC).", "r²SCAN+U single point with independent-particle optics (22 atoms, 5×5×5 k-mesh, 1 k-point for the optics, 42 empty bands, spin-polarised): 48 s on 16 vCPUs (AMD EPYC).", "Together these used 46 vCPU-minutes."]}}